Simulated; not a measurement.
{"formula": "C7H4O6Ru", "space_group": "P2_1/c", "property": "electric field gradients and quadrupole couplings", "method": {"name": "r²SCAN+rVV10", "program": "dft", "known_error": "In our tests on 74 crystals, 83 quadrupole couplings of various elements lay typically 10% from the measured ones, and within 25% four times in five, though small ones can be far off."}, "notes": ["The gradients are for atoms at rest. Vzz is the tensor's principal value of largest size. A coupling is the size of eQVzz/h, for the isotope's tabulated quadrupole moment Q (Stone, IAEA, INDC(NDS)-0833, 2021). A site's number counts its element's sites in the structure's order.", "Our tests had no ²H. Where water or a CH₃, NH₃ or NH₄ group turns, a measured coupling is an average, and can be far smaller.", "The remaining notes are on the crystal's structure and ground state.", "In a crystal of molecules, the gap in r²SCAN+rVV10 was typically 35 to 45% narrower than by G₀W₀ in our tests."], "caution": "Some of these results are doubtful; see the notes after them.", "structure": {"cell": {"a": 8.119, "b": 10.724, "c": 12.014, "beta": 123.94}, "sites": [["Ru", "4e", 0.1516, 0.1379, 0.2807], ["H", "4e", 0.1397, 0.2489, 0.4858], ["H", "4e", 0.3069, 0.0416, 0.538], ["H", "4e", 0.3662, 0.5269, 0.5028], ["H", "4e", 0.5077, 0.1121, 0.5334], ["C", "4e", 0.0224, 0.7513, 0.3641], ["C", "4e", 0.065, 0.5733, 0.2111], ["C", "4e", 0.1558, 0.516, 0.6996], ["C", "4e", 0.2607, 0.2346, 0.4735], ["C", "4e", 0.3529, 0.1151, 0.4992], ["C", "4e", 0.3718, 0.1515, 0.9903], ["C", "4e", 0.3834, 0.1899, 0.2826], ["O", "4e", 0.1189, 0.6787, 0.9478], ["O", "4e", 0.1611, 0.6084, 0.6545], ["O", "4e", 0.1896, 0.5316, 0.2059], ["O", "4e", 0.2878, 0.0491, 0.9974], ["O", "4e", 0.4685, 0.6506, 0.5004], ["O", "4e", 0.4841, 0.7133, 0.2221]], "relaxed_in": "r²SCAN+rVV10", "starting_structure": "a measured one from the Crystallography Open Database"}, "values": {"sites": {"Ru": {"Vzz_1e21_V_per_m2": -9.39, "asymmetry": 0.85, "isotope": "101Ru", "quadrupole_coupling_size_MHz": 104, "highest_NQR_line_MHz": 28.3}, "H1": {"Vzz_1e21_V_per_m2": 2.9, "asymmetry": 0.08, "isotope": "2H", "quadrupole_coupling_size_MHz": 0.2, "highest_NQR_line_MHz": 0.154}, "H2": {"Vzz_1e21_V_per_m2": 2.92, "asymmetry": 0.06, "isotope": "2H", "quadrupole_coupling_size_MHz": 0.202, "highest_NQR_line_MHz": 0.154}, "H3": {"Vzz_1e21_V_per_m2": 2.24, "asymmetry": 0.16, "isotope": "2H", "quadrupole_coupling_size_MHz": 0.155, "highest_NQR_line_MHz": 0.123}, "H4": {"Vzz_1e21_V_per_m2": 2.9, "asymmetry": 0.04, "isotope": "2H", "quadrupole_coupling_size_MHz": 0.2, "highest_NQR_line_MHz": 0.152}, "C1": {"Vzz_1e21_V_per_m2": -6.72, "asymmetry": 0.15}, "C2": {"Vzz_1e21_V_per_m2": -7.03, "asymmetry": 0.04}, "C3": {"Vzz_1e21_V_per_m2": -6.59, "asymmetry": 0.17}, "C4": {"Vzz_1e21_V_per_m2": 1.65, "asymmetry": 0.72}, "C5": {"Vzz_1e21_V_per_m2": 2.21, "asymmetry": 0.33}, "C6": {"Vzz_1e21_V_per_m2": 3.81, "asymmetry": 0.88}, "C7": {"Vzz_1e21_V_per_m2": -7.06, "asymmetry": 0.03}, "O1": {"Vzz_1e21_V_per_m2": 2.09, "asymmetry": 0.97, "isotope": "17O", "quadrupole_coupling_size_MHz": 1.29, "highest_NQR_line_MHz": 0.343}, "O2": {"Vzz_1e21_V_per_m2": 2.28, "asymmetry": 0.67, "Vzz_axis": "at 89° to its shortest bond (to C)", "isotope": "17O", "quadrupole_coupling_size_MHz": 1.41, "highest_NQR_line_MHz": 0.394}, "O3": {"Vzz_1e21_V_per_m2": -2.3, "asymmetry": 0.53, "Vzz_axis": "towards a neighbouring C", "isotope": "17O", "quadrupole_coupling_size_MHz": 1.42, "highest_NQR_line_MHz": 0.407}, "O4": {"Vzz_1e21_V_per_m2": 12.5, "asymmetry": 0.19, "Vzz_axis": "at 46° to the line to its nearest atom, an H", "isotope": "17O", "quadrupole_coupling_size_MHz": 7.73, "highest_NQR_line_MHz": 2.3}, "O5": {"Vzz_1e21_V_per_m2": -12.0, "asymmetry": 0.59, "Vzz_axis": "at 86° to its shortest bond (to C)", "isotope": "17O", "quadrupole_coupling_size_MHz": 7.4, "highest_NQR_line_MHz": 2.09}, "O6": {"Vzz_1e21_V_per_m2": -2.68, "asymmetry": 0.08, "Vzz_axis": "towards a neighbouring C", "isotope": "17O", "quadrupole_coupling_size_MHz": 1.66, "highest_NQR_line_MHz": 0.496}}}, "ground_state": {"method": "r²SCAN+rVV10", "program": "dft", "energy_above_hull_meV_per_atom": 224, "magnetic_order": "none"}, "notes_on_the_results": {"notes": ["By Löwdin's projections, O4's p orbital along the axis of Vzz holds 1.36 electrons, and the two across it 1.74 each on average; O5's p orbital along the axis of Vzz holds 1.80 electrons, and the two across it 1.51 each on average; O6's p orbital along the axis of Vzz holds 1.58 electrons, and the two across it 1.46 each on average. These counts move charge from anions to cations, so they compare only between sites with like neighbours, and to about 0.03 electron. In our tests such counts followed large changes of a gradient, but not always those of about 10%.", "Where the asymmetry is near 1, Vzz's sign and axis say little.", "The remaining notes are on the crystal's structure and ground state.", "Its volume ends 8% smaller than in the measured structure from which it began. The calculation leaves out thermal and zero-point expansion."]}, "run_times": {"this_property": ["r²SCAN+rVV10 single point with electric field gradients (72 atoms, 54 k-points): 49 s on 16 vCPUs (Intel Xeon).", "r²SCAN+rVV10 single point (72 atoms, 54 k-points): 77 s on 16 vCPUs (Intel Xeon).", "Together these used 34 vCPU-minutes."]}}